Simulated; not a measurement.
{"formula": "Mn2Ru(CN)6", "space_group": "P-31m", "property": "Mössbauer parameters", "of": {"nucleus": "99Ru"}, "method": {"name": "r²SCAN", "program": "dft", "known_error": "In our tests its isomer shifts missed 11 measured ones by 0.06 mm/s on average, of a range of 1.9."}, "notes": ["The parameters are for atoms at rest. Velocities are for the γ ray of 89.4 keV. The coupling is eQVzz, for the excited level's tabulated quadrupole moment Q of +231 mb (Stone, IAEA, INDC(NDS)-0833, 2021).", "The hyperfine field rests on the calculated magnetic order, leaves out its orbital and dipolar parts, which can be as large, and isn't given as a value. In our tests on two oxides, with parallel spins, it was 0.9 and 2.9 times the measured one.", "The isomer shift is against Ru metal, from the density at the nucleus by a straight line that is fitted to the measured shifts of 11 sites. Four of those are complex ions, which we calculated in salts of our own choice. We haven't compared this nucleus's calculated couplings with measured ones.", "The gradients are those of the magnetic state, whose order, uneven filling of the orbitals or slight distortion can give a site a gradient or an asymmetry that the structure's symmetry forbids.", "The remaining notes are on the crystal's structure and ground state.", "r²SCAN can choose the wrong magnetic order, or give one to a crystal that really has none."], "caution": "The crystal's structure or ground state is in some doubt; see the notes after the results.", "values": {"sites": {"Ru": {"isomer_shift_mm_per_s": 0.01, "quadrupole_coupling_mm_per_s": -0.23, "Vzz_1e21_V_per_m2": -2.93, "asymmetry": 0, "Vzz_axis": "along c", "contact_hyperfine_field_T": null}}}, "structure": {"cell": {"a": 6.022, "c": 6.742}, "sites": [["Mn", "2c", "1/3", "2/3", 0], ["Ru", "1b", 0, 0, 0.5], ["C", "6k", 0.2577, 0, 0.3133], ["N", "6k", 0.3885, 0, 0.1842]], "relaxed_in": "r²SCAN", "starting_structure": "a calculated one from the Open Quantum Materials Database"}, "ground_state": {"method": "r²SCAN", "program": "dft", "energy_above_hull_meV_per_atom": 149, "magnetic_order": "antiferromagnetic"}, "notes_on_the_results": {"notes": ["At Ru the calculation gives a contact hyperfine field of zero.", "By Löwdin's projections, Ru's d orbitals hold 6.98 electrons, and dxy + dx²−y² − (dxz + dyz)/2 − dz² is +0.04, with z along the axis of Vzz. These counts move charge from anions to cations, so they compare only between sites with like neighbours, and to about 0.03 electron. A positive imbalance makes Vzz more positive, but uneven p orbitals, which aren't counted, often outweigh it.", "The remaining notes are on the crystal's structure and ground state.", "Without a U, the gap in r²SCAN of a compound with moments on an open d shell can be several times too narrow."]}, "run_times": {"this_property": ["r²SCAN single point with electric field gradients (30 atoms, 96 k-points, spin-polarised): 17 s on 16 vCPUs (Intel Xeon).", "r²SCAN single point (30 atoms, 96 k-points, spin-polarised): 19 s on 16 vCPUs (AMD EPYC).", "Together these used 9.6 vCPU-minutes."]}}